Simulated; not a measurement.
{"property": "capture of carriers at a defect's level", "host": "α-Al₂O₃", "formula": "Al2O3", "space_group": "R-3c", "defect": "La on a site of Al next to an interstitial Cu", "symbol": "La_Al–Cu_i", "level": "(+2/+1)", "method": "Every value is calculated by DFT, and not measured, in our plane-wave PAW DFT code. Each is under its method's name: the screened hybrid HSE06; DD-r²SCAN, which is r²SCAN with a share of 1/ε∞ = 0.322 of unscreened exact exchange; the middle-range hybrid HISS; or plain r²SCAN, whose gap is too narrow. The cell has 190 sites, on r²SCAN's lattice, with one mean-value k-point and smooth cutoffs centred on 510 eV (HSE06 and HISS) and 540 eV (DD-r²SCAN and r²SCAN). Each charge's start came from a search of many sites, shapes and spins in r²SCAN and HSE06, on an earlier build. HSE06 relaxed those starts. To find two states that a downhill path joins, one charge's structure is then given the other charge and relaxed. Each method relaxed both states at those spins, and followed each along the line through the minima, with closed shells kept unpolarised. Lower electronic states were searched for at both minima's structures, and not at the other points. The points take a looser SCF tolerance than the default, which moved a test's energy by under 0.2 meV. Where the carrier leaves its orbital on the defect, the difference of the two curves is extended as a straight line. Levels have Kumagai and Oba's correction (Phys. Rev. B 89, 195205), and count from that method's own band edges. The ions beyond the cell are added, as a second vibration that a point charge displaces, to the relaxation energies, Huang–Rhys factors, light, barriers and cross-sections. Cross-sections follow Alkauskas, Yan and Van de Walle (Phys. Rev. B 90, 075202), on each method's anharmonic curves. All take HSE06's electron–phonon coupling with the bands within 26 meV of the edge, uncorrected for the cell's charge, and a point charge's Sommerfeld factor at HSE06's harmonic mean mass. That analysis is by our own code. There is no spin–orbit coupling, dispersion term, vibrational entropy or narrowing of the gap by vibrations.", "lab_check": {"result": "This kind missed most of the marks that were set before it was compared with measurements. Only its levels passed. The figures are HSE06's, mostly for Si, Ge and GaN, and no gate oxide or silicon nitride was checked.", "levels": "Passed in HSE06 and DD-r²SCAN, and missed in the other two. 55 of 57 were found, and missed by 0.13 eV on average (10% of the gap), and by up to 0.67. DD-r²SCAN's missed by 0.13, HISS's by 0.18 and r²SCAN's by 0.28. Differences within a host missed by 0.14 eV, which is 90% of their mean size, though those over 0.2 eV had the right sign in 93% of pairs. The only three in oxides (Ga₂O₃ and ZnO) were all about 0.4 eV too shallow (34 to 71% of their depth). HSE06's gaps of GaN and AlN are 8% too narrow, and the other hybrids' 5 to 16% too wide. Oxides' gaps may be further off.", "relaxation_energies": "Missed. 20 were too large by 0.17 eV on average (53% of the measured mean), as an offset and not a factor, and the other hybrids' were larger still. In GaN about 0.07 eV of that comes from how the measured ones are defined. Changes within a host were good to 28%, and those over 0.1 eV had the right sign in 96% of pairs. Ten phonon energies were 37% too low, largely as they leave out the ions beyond the cell.", "light": "Missed. All 16 energies were too low, by 0.45 eV on average (17%; DD-r²SCAN's missed by 12% and HISS's by 11%) and by up to 1.3 in ZnO, though changes over 0.2 eV within a host all had the right sign. Ten widths in GaN were within 11% on average, but their order was unreliable.", "cross_sections": "Missed badly. 30 of 44 got a value. The 16 that release under three times their relaxation energy were off by a median factor of 10, and by up to 10⁵. The other 14 were off by a median factor of about 6,000, and by up to 10¹⁰ or more, nearly all too low, as were all 7 at attractive centres.", "barriers": "Missed. The cross-sections' own had a value for only 11, which missed by 0.02 eV on average, or as much as their size. Of the 16 classical barriers on the curves, 8 were under 0.1 eV, and the rest were 0.12 to 2.3 eV. So a high barrier or a small cross-section here doesn't show that the real capture is slow."}, "known_error": "A random sample, of 69 levels of 25 defects, was repeated in HSE06 in a cell about twice as large, at one k-point. In gaps over 2 eV the levels moved by 0.3% of the gap on average, the relaxation energies by 1.5% of their mean and the barriers by 5% of theirs. In narrower gaps those were 1.3%, 7% and 27%, the last mostly in a few cases. Cross-sections typically moved under twofold, but at worst by over 10⁵ (in Ge). By the later, fuller set of those repeats, about one in nine distances between the minima, and one in seven Huang–Rhys factors, moved by 10% or more. Searching 26 crossings in all coordinates changed their barriers by about 20% of their mean, and lowered 5 by over 0.1 eV. In a small cell, VASP's HSE06 repeated 172 sums of the two relaxation energies to 0.3% of their mean in the wider gaps, and to 0.5% in the narrower. In one more it ended in another electronic state, and was 55% higher. A barrier that rests on an extended curve is rough. Searching 61 defects again, with three times the random moves, found a lower state at 7 of their 183 stable charges (4%).", "definitions": "Q is the mass-weighted distance along the straight line from the higher charge's minimum (x = 0) to the lower's (x = 1). A charge's relaxation energy is its energy at the other's structure above its own minimum. Its phonon energy is from the cell's curvature along Q about that minimum, and its Huang–Rhys factor counts the phonons in its relaxation. A barrier on the curves is the least classical energy at which the two states meet, with the carrier at its band's edge. Tunnelling or a crossing off the line can make a real activation energy far lower, and a repulsive centre's field adds to it. Marcus's is (released − λ)²/4λ, for the mean relaxation energy λ, where the two are within twofold. A capture is inverted if it releases more than the final charge's relaxation energy. Light's energies are vertical ones, between the level and that band's edge. They're given where they lie in the gap and both charges keep the carrier on the defect, and don't show that it glows. A width is at half height, for a Gaussian. It takes one vibration along the line for all those in the cell, and so is narrower than they would give wherever soft and stiff ones both take part. A cross-section is for direct capture by many phonons alone, into one final structure, and is the coefficient over √(3kT/m), with the density-of-states mass. It leaves out capture through excited or hydrogen-like states, other vibrations, Auger capture and light, so a real one can be far larger. The carrier is taken to be in its band, though many oxides trap holes by themselves. A host's atom between the sites, with an empty site beside it, has sometimes just swung aside by about 1 Å, with its bonds whole. A small v is a vacancy.", "notes_with_values_in_HSE06_unless_they_name_another_method": ["Some of these results are doubtful; see the notes after them."], "band_gap_eV": {"HSE06": 8.11, "DD-r²SCAN": 10.15, "HISS": 9.45, "r²SCAN": 7.15}, "level_above_valence_band_eV": {"HSE06": 2.95, "DD-r²SCAN": 4.28, "HISS": 3.54, "r²SCAN": 2.21}, "distance_between_the_minima_u½Å": {"HSE06": 1.5, "DD-r²SCAN": 1.47, "HISS": 1.54, "r²SCAN": 1.48}, "longest_move_of_an_atom_Å": {"HSE06": 0.14, "DD-r²SCAN": 0.17, "HISS": 0.14, "r²SCAN": 0.16}, "part_of_each_relaxation_energy_from_ions_beyond_the_cell_eV": 0.39, "states": [{"charge": 2, "net_spin_μB": 1, "structure_in_HSE06": "One Cu lies between the sites, with 6 O at 1.92 to 2.09 Å and 2 Al at 2.27 to 2.28 Å. One La lies 0.68 Å from a 6-fold site of Al, with 9 O at 2.13 to 2.72 Å. Those two atoms are 5.20 Å apart.", "relaxation_energy_eV": {"HSE06": 1.46, "DD-r²SCAN": 1.57, "HISS": 1.55, "r²SCAN": 1.36}, "phonon_energy_meV": {"HSE06": 65, "DD-r²SCAN": 69, "HISS": 67, "r²SCAN": 63}, "Huang_Rhys_factor": {"HSE06": 20.0, "DD-r²SCAN": 21.0, "HISS": 21.0, "r²SCAN": 19.0}}, {"charge": 1, "net_spin_μB": 0, "structure_in_HSE06": "One Cu lies between the sites, with 6 O at 2.02 to 2.11 Å and 2 Al at 2.18 to 2.26 Å. One La lies 0.67 Å from a 6-fold site of Al, with 9 O at 2.13 to 2.73 Å. Those two atoms are 5.12 Å apart.", "relaxation_energy_eV": {"HSE06": 1.52, "DD-r²SCAN": 1.58, "HISS": 1.62, "r²SCAN": 1.4}, "phonon_energy_meV": {"HSE06": 64, "DD-r²SCAN": 68, "HISS": 65, "r²SCAN": 62}, "Huang_Rhys_factor": {"HSE06": 21.0, "DD-r²SCAN": 21.0, "HISS": 22.0, "r²SCAN": 20.0}}], "electron_capture": {"reaction": "La_Al–Cu_i(+2) + e⁻ → La_Al–Cu_i(+1)", "centre": "attractive", "energy_released_eV": {"HSE06": 5.16, "DD-r²SCAN": 5.87, "HISS": 5.9, "r²SCAN": 4.94}, "barrier_on_the_curves_eV": {"DD-r²SCAN": "over 2.5", "HISS": "over 2.5", "r²SCAN": "over 2.5"}, "Marcus's_barrier_eV": {"HSE06": 2.26, "DD-r²SCAN": "over 2.5", "HISS": "over 2.5", "r²SCAN": 2.29}, "emitted_light_eV": {"HSE06": 3.64, "DD-r²SCAN": 4.29, "HISS": 4.29, "r²SCAN": 3.54}, "its_width_at_0_K_eV": {"HSE06": 0.8, "DD-r²SCAN": 0.82, "HISS": 0.83, "r²SCAN": 0.76}, "absorbed_light_that_frees_the_carrier_eV": {"HSE06": 6.62, "DD-r²SCAN": 7.44, "HISS": 7.46, "r²SCAN": 6.3}, "doubts_on_the_cross_section": "In HSE06 the capture releases over three times its relaxation energy, where one vibration gives far too little, and other routes usually take over. The coupling along the line is very weak, as it is where symmetry forbids it, so other vibrations, or a band just past the edge, may carry the capture. An attractive centre often captures much faster through its hydrogen-like states.", "direct_multiphonon_cross_section_at_300_K_cm²": {"HSE06": "under 1e-24", "DD-r²SCAN": "under 1e-24", "HISS": "under 1e-24", "r²SCAN": "under 1e-24"}, "in_HSE06": {"coupling_eV_per_u½Å": 0.0001, "coupling_taken_at": "La_Al–Cu_i(+2)", "Sommerfeld_factor_at_300_K": 20.0}}, "hole_capture": {"reaction": "La_Al–Cu_i(+1) + h⁺ → La_Al–Cu_i(+2)", "centre": "repulsive", "energy_released_eV": {"HSE06": 2.95, "DD-r²SCAN": 4.28, "HISS": 3.54, "r²SCAN": 2.21}, "barrier_rests_on_an_extended_curve_in": "HSE06, DD-r²SCAN, HISS and r²SCAN", "Marcus's_barrier_eV": {"HSE06": 0.36, "DD-r²SCAN": 1.16, "HISS": 0.6, "r²SCAN": 0.13}, "emitted_light_eV": {"HSE06": 1.49, "DD-r²SCAN": 2.7, "HISS": 1.99, "r²SCAN": 0.85}, "its_width_at_0_K_eV": {"DD-r²SCAN": 0.81}, "absorbed_light_that_frees_the_carrier_eV": {"HSE06": 4.47, "DD-r²SCAN": 5.86, "HISS": 5.16, "r²SCAN": 3.61}, "doubts_on_the_cross_section": "The coupling along the line is very weak, as it is where symmetry forbids it, so other vibrations, or a band just past the edge, may carry the capture.", "direct_multiphonon_cross_section_at_300_K_cm²": {"HSE06": "under 1e-24", "DD-r²SCAN": "under 1e-24", "HISS": "under 1e-24", "r²SCAN": 1.7e-23}, "in_HSE06": {"coupling_eV_per_u½Å": 0.0002, "coupling_taken_at": "La_Al–Cu_i(+2)", "Sommerfeld_factor_at_300_K": 0.0013}}, "agreement_between_methods": {"the_level_lies": {"in the gap's lower half": "HSE06, DD-r²SCAN, HISS and r²SCAN"}, "the_lower_barrier_on_the_curves_is": {"the hole's": "HSE06, DD-r²SCAN, HISS and r²SCAN"}, "the_electron's_capture_is": {"inverted": "HSE06, DD-r²SCAN, HISS and r²SCAN"}, "the_hole's_capture_is": {"inverted": "HSE06, DD-r²SCAN, HISS and r²SCAN"}, "range_of_λ_among_the_hybrids_as_percent_of_its_mean": 6}, "atoms_in_HSE06": {"orbital_that_takes_the_carrier": "By Löwdin's projections at x = 0.5 and one k-point, which can make like atoms differ, it has 67% on Cu1 (mostly d), 8% on O1 (mostly p), 8% on O2 (mostly p), 7% on O4 (mostly p) and 7% on O3 (mostly p), and 0% on the half of the atoms that is furthest from the defect.", "bonds_and_near_distances_that_change_most_Å_from_+2_to_+1": ["O3–Cu1 1.957 → 2.111", "O4–Cu1 1.957 → 2.111", "O1–Al3 2.059 → 1.938", "O4–Al5 2.075 → 1.956", "Al2–Cu1 2.284 → 2.178", "O3–Al4 2.057 → 1.956"], "columns": "atom | place at x = 0, in Å from the defect's middle | move to x = 1, in Å | moments at x = 0 and 1, in μB | Bader charges likewise", "nearest_atoms": ["Cu1 | 0.00 0.00 2.60 | -0.01 0.00 -0.07 | 0.70 0.00 | 1.11 0.55", "La1 | 0.00 0.00 -2.60 | 0.00 0.00 0.01 | 0.00 0.00 | 2.09 2.09", "O1 | -0.76 1.44 1.57 | -0.04 0.12 -0.05 | 0.07 0.00 | -1.60 -1.66", "O2 | -0.88 -1.36 1.57 | -0.08 -0.10 -0.05 | 0.07 0.00 | -1.61 -1.66", "O3 | 0.84 1.34 3.75 | 0.07 0.07 0.06 | 0.07 0.00 | -1.62 -1.69", "O4 | 0.74 -1.41 3.74 | 0.03 -0.09 0.07 | 0.07 0.00 | -1.62 -1.69", "O5 | 1.71 -0.08 1.49 | 0.03 -0.01 0.03 | 0.00 0.00 | -1.67 -1.66", "O6 | -1.68 0.07 3.83 | 0.00 0.01 -0.02 | 0.00 0.00 | -1.68 -1.69", "O7 | -1.15 1.79 -2.77 | 0.00 0.00 0.00 | 0.00 0.00 | -1.62 -1.63", "O8 | 2.12 0.10 -2.78 | 0.00 0.00 0.00 | 0.00 0.00 | -1.62 -1.63", "O9 | -0.98 -1.89 -2.77 | 0.00 0.00 0.00 | 0.00 0.00 | -1.62 -1.63", "Al1 | -0.04 0.00 4.87 | 0.03 0.00 -0.08 | 0.00 0.00 | 2.58 2.58", "Al2 | 0.02 0.00 0.32 | -0.03 0.00 0.04 | 0.00 0.00 | 2.57 2.56", "Al3 | 0.02 2.79 0.23 | -0.02 -0.01 0.02 | 0.00 0.00 | 2.59 2.59", "Al4 | 2.41 1.37 5.08 | -0.01 0.01 0.00 | 0.00 0.00 | 2.59 2.59", "Al5 | -0.02 -2.79 5.09 | 0.02 0.02 -0.01 | 0.00 0.00 | 2.59 2.59"]}, "curves_in_HSE06": {"columns": "x | Q in u½Å | the cell's energy in eV above its own minimum, of La_Al–Cu_i(+2) | of La_Al–Cu_i(+1). Brackets mark a point that the curve leaves out, as one charge's electrons are changing their state there or before it, and a dash one that wasn't obtained.", "points": ["-1.44 | -2.15 | 2.616 | 6.907", "-1.07 | -1.61 | 1.413 | 4.939", "-0.71 | -1.07 | 0.610 | 3.348", "-0.35 | -0.53 | 0.146 | 2.072", "0.00 | 0.00 | 0.000 | 1.123", "0.25 | 0.37 | 0.070 | 0.629", "0.50 | 0.75 | 0.277 | 0.278", "0.75 | 1.12 | 0.615 | 0.069", "1.00 | 1.50 | (1.066) | 0.000", "1.35 | 2.03 | (1.794) | 0.140", "1.73 | 2.60 | – | 0.602", "2.12 | 3.17 | – | 1.403", "2.52 | 3.78 | – | 2.604"]}, "host_crystal": {"primitive_cell_Å": ["-4.7596 0.0000 0.0000", "2.3798 -4.1219 0.0000", "-2.3798 1.3740 4.3321"], "supercell_matrix": [[-2, -3, -1], [0, 2, -1], [3, 0, -1]], "nearest_image_Å": 12.7, "means_over_directions_in_r²SCAN": {"optical_permittivity": 3.1, "static_permittivity": 10.1, "mean_longitudinal_optical_phonon_meV": 108}, "masses_of_one_band_and_valley_in_HSE06": {"electron": {"density_of_states": 0.38, "harmonic_mean": 0.38}, "hole": {"density_of_states": 2.1, "harmonic_mean": 0.9}}}, "notes_on_the_results": {"notes_with_values_in_HSE06_unless_they_name_another_method": ["In La_Al–Cu_i(+2) the parts have moved apart.", "In La_Al–Cu_i(+1) the parts have moved apart.", "When the search's La_Al–Cu_i(+2), which is 0.22 eV above the lowest, was given an electron, it relaxed to a state 0.35 eV above the lowest La_Al–Cu_i(+1), which is no longer the defect as it's named.", "In HSE06 and HISS the carrier changes its orbital on the defect between the minima. The curves keep to one orbital, so barriers beyond that change are less sure."]}, "run_times": ["HSE06 relaxation and search for lower electronic states in our DFT code, 4 runs (191 atoms): 19 to 34 s each on one H100.", "HSE06 in our DFT code: both charges' relaxations, the points of both curves, and the searches for lower electronic states (191 atoms): 161 s on one H100.", "HSE06 relaxation of the perfect supercell, and band edges in the primitive cell, in our DFT code (190 atoms): 22 s on one H200.", "HSE06 electron–phonon couplings with the band edges in our DFT code (191 atoms): 95 s on one H100.", "DD-r²SCAN in our DFT code: both charges' relaxations, the points of both curves, and the searches for lower electronic states (191 atoms): 228 s on one H100.", "DD-r²SCAN relaxation of the perfect supercell, and band edges in the primitive cell, in our DFT code (190 atoms): 14 s on one H200.", "HISS in our DFT code: both charges' relaxations, the points of both curves, and the searches for lower electronic states (191 atoms): 302 s on one H100.", "HISS relaxation of the perfect supercell, and band edges in the primitive cell, in our DFT code (190 atoms): 28 s on one H200.", "r²SCAN in our DFT code: both charges' relaxations, the points of both curves, and the searches for lower electronic states (191 atoms): 658 s on 32 vCPUs (Intel Xeon 6975P-C).", "r²SCAN relaxation of the perfect supercell, and band edges in the primitive cell, in our DFT code (190 atoms): 12 s on 32 vCPUs (AMD EPYC)."]}